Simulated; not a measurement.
{"formula": "TbTmSi2O7", "space_group": "C2", "property": "band gap", "method": {"name": "HSE06, without phonons or spin–orbit coupling", "program": "our DFT code"}, "notes": ["Real 4f levels can lie within the gap, and absorb light below it.", "The remaining notes are on the crystal's structure and ground state.", "Tb and Tm are calculated as trivalent, with their 4f electrons held in the core, so those moments and levels are left out. Their PAW files are pslibrary's, regenerated with an added f projector that was set by agreement with VASP."], "structure": {"cell": {"a": 6.847, "b": 8.922, "c": 4.724, "beta": 101.74}, "sites": [["Tb", "2a", 0, 0, 0], ["Tm", "2a", 0, 0.3876, 0], ["Si", "4c", 0.2187, 0.6982, 0.4133], ["O", "2b", 0, 0.7131, 0.5], ["O", "4c", 0.1192, 0.1964, 0.2844], ["O", "4c", 0.2282, 0.546, 0.2249], ["O", "4c", 0.2446, 0.8455, 0.2196]], "relaxed_in": "r²SCAN", "starting_structure": "a calculated one from the Alexandria database"}, "values": {"band_gap_eV": 6.55, "gap_type": "direct", "valence_top_at": "Γ", "conduction_bottom_at": "Γ", "least_direct_gap_eV": 6.55}, "ground_state": {"method": "r²SCAN", "program": "our DFT code", "energy_above_hull_meV_per_atom": 2, "band_gap_eV": 5.41, "magnetic_order_without_4f_moments": "none"}, "notes_on_the_results": {"notes": ["The remaining notes are on the crystal's structure and ground state.", "Tb's filled 4f level can really lie above the anions' bands, and narrow the gap greatly. Tb₂O₃'s measured optical gap is 3.8 eV (quoted by Gillen et al., arXiv:1208.0503), while in our test HSE06 gave 5.1 with Tb's 4f shell frozen. Tm's empty 4f level may really lie below the conduction band, and narrow the gap."], "on_the_method": {"known_error": "In our tests on 19 crystals other than halides to which it gave over 6 eV, HSE06 missed the measured gap, mostly an edge of absorption, by 0.65 eV on average, and was usually too narrow."}}, "run_times": {"this_property": ["Our DFT code, HSE06 single point with band energies (11 atoms, 36 k-points, bands at 4 k-points): 54 s on 16 vCPUs (Intel Xeon)."]}}